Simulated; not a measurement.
{"formula": "Sr6TaO8", "space_group": "Fm-3m", "property": "surface energy and work function", "of": {"face": "(1 0 0)", "terminations": ["half a plane of O, with Sr4O2 at 0.54 Å beneath it as cut", "half a plane of O, with Sr2TaO4 at 2.01 Å beneath it as cut"]}, "method": {"name": "r²SCAN on a slab", "program": "dft"}, "notes": ["The cut leaves half of one plane on each side, and a face that ends in a whole plane can have very different values.", "The cut breaks 15.4 Sr–O (2.55 to 2.60 Å) and 1.0 Ta–O (2.01 Å) bonds per nm², for the two new faces together.", "The slab's two sides differ, so its energy and stress are their means, and any pair of numbers is in the order of the terminations.", "The slab is bare and stoichiometric. A learned potential (PET-OMat) chose its cut and starting positions, from which r²SCAN relaxed it, with its middle held.", "The values leave out spin–orbit coupling.", "The remaining notes are on the crystal's structure and ground state.", "Without a U, r²SCAN can turn an insulating oxide or halide with moments into a metal.", "r²SCAN can give a metal moments that are too large, or that the real one lacks, and can choose the wrong order."], "caution": "Some of these results are doubtful; see the notes after them.", "values": {"mean_surface_energy_J_per_m2": null, "work_function_eV": null}, "structure": {"cell": {"a": 10.187}, "sites": [["Sr", "24d", 0, 0.25, 0.25], ["Ta", "4a", 0, 0, 0], ["O", "8c", 0.25, 0.25, 0.25], ["O", "24e", 0.1972, 0, 0]], "relaxed_in": "r²SCAN", "starting_structure": "a calculated one from the Alexandria database", "slab": {"atoms": 90, "thickness_A": 15.3, "surface_cell": {"a": 7.2, "b": 14.41, "gamma": 90.0}}}, "ground_state": {"method": "r²SCAN", "program": "dft", "energy_above_hull_meV_per_atom": 63, "magnetic_order": "ferromagnetic", "kind_of_order_is_decided_in_this_method": false}, "notes_on_the_results": {"notes": ["Those differ slightly, which adds to the error of any difference between the runs, and can by itself fail a check.", "More than 3.5 Å below the face, neighbouring atoms move 0.5 Å against each other as the slab relaxes, so it may no longer be a piece of this crystal. So its figures are unreliable, and none is given as a value.", "The remaining notes are on the crystal's structure and ground state.", "The magnetic order is undecided, since a rougher run with opposed spins, which are slight within the atomic spheres, ended near or below parallel spins and wasn't followed up.", "The ground state's Fermi level lies about 1.1 eV above a gap of about 3.3 eV, with 1 electron between them for every 15 atoms."], "on_the_method": {"known_error": "None applies, since it gives no value."}}, "run_times": {"this_property": ["The learned potential PET-OMat, first guess at the structure, which DFT may not use (15 atoms): 8 s on 4 vCPUs (Intel Xeon).", "The learned potential PET-OMat, screening and relaxations of candidate slabs, 4 runs: from 63 s (at most 96 atoms, 1 face) to 4.3 min (at most 96 atoms, 8 faces) on 16 vCPUs (AMD EPYC), summing to 9.1 min.", "r²SCAN relaxation in a fixed cell (45 atoms, 25 k-points, spin-polarised, cell with vacuum, 7 steps): 23 min on 16 vCPUs (Intel Xeon).", "r²SCAN single point (45 atoms, 64 k-points, spin-polarised, cell with vacuum): 24 min on 16 vCPUs (Intel Xeon).", "r²SCAN single point, 7 runs (spin-polarised): from 92 s (30 atoms, 416 k-points) to 13 min (90 atoms, 32 k-points, cell with vacuum) on 16 vCPUs, summing to 26 min.", "r²SCAN relaxation in a fixed cell, 3 runs (spin-polarised, cell with vacuum): from 3.8 min (60 atoms, 15 k-points, 6 steps) to 21 min (90 atoms, 15 k-points, 8 steps) on 16 vCPUs, summing to 29 min.", "r²SCAN single point with band energies (60 atoms, 40 k-points, bands at 14 k-points, spin-polarised, cell with vacuum): 7.2 min on 16 vCPUs (Intel Xeon).", "Together these used 32 vCPU-hours.", "These runs were for 4 cuts of its faces together."]}}